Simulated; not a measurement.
{"formula": "TiFeCuAl", "space_group": "F-43m", "property": "relaxed structure and formation energy", "method": {"name": "r²SCAN", "program": "dft", "known_error": "On magnetic metals in our tests, it missed measured formation enthalpies by 0.08 eV per atom and volumes by 2% on average. Its competing phases and elements may have used any of our builds. Put on one zero, their energies agreed within 0.13 meV per atom in nine of ten, but about one magnetic run in fifty ended in another state."}, "notes": ["A learned potential took the relaxation's first steps, and DFT finished it. No distortion of lower symmetry was looked for, except any that an order of spins or orbitals brings, so the crystal may be unstable against one.", "The hull is built from a list of measured and predicted phases of these elements, in the same method. Most of those were relaxed by a learned potential and then loosely by DFT, which in a few left the potential's cell as it was.", "In our tests the cohesive energies of 22 transition metals missed by 0.4 eV per atom on average, and a compound carries its elements' errors in proportion.", "The states at the Fermi level are averaged over about 0.1 eV.", "Our list of phases has no other structure of this formula, so none was compared.", "r²SCAN puts the magnetic metals Cr, Fe and Co too low in energy beside many of their compounds, so one that has been made can seem unstable, most of all where that element is among its competing phases. In our tests, the formation energies of CoSb, Co₂P, Zr₂Co, HfCo₂, FeGe, FeSi and Cr₃Si lay about 0.1 to 0.2 eV per atom above measured ones, but those of Pt's alloys with Cr or Fe (CrPt₃, FePt, FePt₃ and Fe₃Pt) lay about as far below.", "r²SCAN can give a metal moments that are too large, or that the real one lacks, and can choose the wrong order."], "caution": "Some of these results are doubtful; see the notes after them.", "structure": {"cell": {"a": 5.948}, "sites": [["Ti", "4a", 0, 0, 0], ["Fe", "4c", 0.25, 0.25, 0.25], ["Cu", "4d", 0.75, 0.75, 0.75], ["Al", "4b", 0.5, 0.5, 0.5]], "relaxed_in": "r²SCAN", "before_relaxation": {"source": "a calculated one from the Open Quantum Materials Database", "space_group": "F-43m", "cell": {"a": 5.905}, "sites": [["Ti", "4a", 0, 0, 0], ["Fe", "4c", 0.25, 0.25, 0.25], ["Cu", "4d", 0.75, 0.75, 0.75], ["Al", "4b", 0.5, 0.5, 0.5]]}}, "values": {"formation_energy_eV_per_atom": -0.291, "energy_above_hull_meV_per_atom": 31, "cohesive_energy_eV_per_atom": 4.5, "band_gap_eV": 0.0, "states_at_fermi_level_per_eV_per_atom": 0.6, "unenhanced_sommerfeld_coefficient_mJ_per_K2_per_mol_of_atoms": 1.41, "density_g_per_cm3": 6.13, "volume_Å3_per_atom": 13.15, "magnetic_order": "antiferromagnetic", "kind_of_order_is_decided_in_this_method": true, "net_moment_μB_per_formula_unit": 0.0, "dimensions_of_bonding": 3, "is_polar": false, "nearest_neighbours_Å": {"Fe–Al": 2.58, "Ti–Cu": 2.58, "Ti–Fe": 2.58}, "neighbours": {"Ti": "4 Fe at 2.58 Å, 4 Cu at 2.58 Å and 6 Al at 2.97 Å", "Fe": "4 Al at 2.58 Å, 4 Ti at 2.58 Å and 6 Cu at 2.97 Å", "Cu": "4 Ti at 2.58 Å, 4 Al at 2.58 Å and 6 Fe at 2.97 Å", "Al": "4 Fe at 2.58 Å, 4 Cu at 2.58 Å and 6 Ti at 2.97 Å"}, "lowest_mixture_of_other_formulas": [{"formula": "Cu2TiAl", "space_group": "Fm-3m", "share_of_atoms": 0.4, "formation_energy_eV_per_atom": -0.337, "structure_is_from": "the Materials Project"}, {"formula": "Ti2Fe3Al", "space_group": "P6_3/mmc", "share_of_atoms": 0.3, "formation_energy_eV_per_atom": -0.31, "structure_is_by_analogy": true}, {"formula": "Fe2Al", "space_group": "P-3m1", "share_of_atoms": 0.15, "formation_energy_eV_per_atom": -0.227, "structure_is_from": "Alexandria"}, {"formula": "TiCuAl", "space_group": "Cmcm", "share_of_atoms": 0.15, "formation_energy_eV_per_atom": -0.401, "structure_is_from": "our own calculations"}], "energy_above_that_mixture_meV_per_atom": 31}, "notes_on_the_results": {"notes": ["The formation energy is relative to ω-Ti (lower in r²SCAN than its usual form), ferromagnetic bcc Fe, fcc Cu and fcc Al.", "In its magnetic order, a distortion strains the crystal by up to 0.3%, which is averaged out in the structure that is given."]}, "run_times": {"relaxation_and_ground_state": ["The learned potential PET-OMat, first guess at the structure, which DFT may not use (4 atoms): 11 s on 4 vCPUs (AMD EPYC).", "r²SCAN single point, 9 runs: from 3 s (4 atoms, 1,024 k-points, light settings) to 32 s (8 atoms, 810 k-points, spin-polarised) on 4 vCPUs (AMD EPYC), summing to 2.1 min.", "r²SCAN single point (16 atoms, 256 k-points, spin-polarised, light settings): 13 s on 16 vCPUs (AMD EPYC).", "r²SCAN relaxation (4 atoms, 9×9×9 k-mesh, spin-polarised, 5 steps): 14 s on 4 vCPUs (AMD EPYC).", "r²SCAN relaxation, 2 runs (spin-polarised): 8 s (4 atoms, 16×16×16 k-mesh, 2 steps) and 20 s (8 atoms, 810 k-points, 4 steps) on 16 vCPUs (AMD EPYC).", "r²SCAN single point, 3 runs (4 atoms, spin-polarised, light settings): from 11 s (9×9×9 k-mesh) to 13 s (1,024 k-points) on 4 vCPUs (AMD EPYC), summing to 36 s.", "r²SCAN single point with band energies (8 atoms, 810 k-points, bands at 207 k-points, spin-polarised): 19 s on 16 vCPUs (AMD EPYC).", "Together these used 28 vCPU-minutes."]}}